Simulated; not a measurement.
{"material": "amorphous Be₀.₉La₀.₁O₁.₀₅ on GaN", "family": "amorphous insulators on GaN and silicon carbide", "design": {"channel": "GaN", "host": "Be", "guest": "La", "share": 0.1, "nitrogen": 0}, "what": "one cell of amorphous Be₀.₉La₀.₁O₁.₀₅", "formula": "Be59La6O68", "method": "Quenched from the melt with the learned potential PET-MAD, which also gave the vibrations, and relaxed with its cell in r²SCAN (our DFT code). The gap with vibrations is from one snapshot, so its difference from the gap at rest is noisy. A gap is at Γ. It passes over one filled level for every 20 anions, and up to as many empty ones that are spread over fewer than ten atoms. The optical permittivity is from r²SCAN in VASP.", "check_against_measurements": {"summary": "Barriers for holes were compared with 18 photoemission values from three groups, mostly of simple oxides on GaN. A change of insulator within one group's values was 0.63 eV off, against 1.03 eV for predicting no change, but among the metal oxides alone it was hardly better than predicting no change. Barriers for electrons failed the same check (1.6 eV off, no better than no change), and oxynitrides, the interface's own dipole and the other properties are unchecked.", "properties": {"barrier for holes": {"bar": "missed, with an error in a change of 0.63 eV, where 0.5 was allowed and predicting no change gives 1.03", "least_change_taken_as_resolved": "0.65 eV"}}, "failed": {"barrier for electrons": "an error in a change of 1.63 eV, against a bar of 0.50 and 1.60 for predicting no change"}}, "known_limit": "Against 12 measured cases on GaN and SiC, ten of this method's conduction edges were within about 0.8 eV, as often high as low. MgO's was about 3 eV too low, and that of an oxide of Al and Ti 1.5 eV too high. So a change in the barrier for electrons between insulators was no better than predicting none.", "caveats": ["By our own rule, a cell is partly crystallised if its cations' strongest Bragg peak is over half a perfect crystal's. Glassy ones have 0.15 to 0.4 of it, and some lie between.", "The hybrid's gaps of these glasses can miss those of real films by about 2 eV either way. Silica's is 9.9 eV against a measured 8.9 (Afanas'ev and Stesmans, 2000), and MgO's barriers on GaN are 2.3 eV for holes and 0.1 for electrons, against a measured 1.2 and 2.8 (Supardan and colleagues, 2019)."], "quench_ps": 15.6, "partly_crystallised": false, "density_g_cm3": 3.295, "optical_permittivity_zz": 2.959, "gap_ev": {"r2scan": 5.134, "hse06": 6.276, "dielectric_dependent_pbe0": 7.935, "dielectric_dependent_pbe0_with_vibrations": 7.94}, "cations": {"Be": {"anions_around": 3.644, "median_bond_angstrom": 1.607}, "La": {"anions_around": 7.833, "median_bond_angstrom": 2.553}}, "largest_force_left_ev_angstrom": 0.051, "structure_from_learned_potential": {"lattice_angstrom": [[10.756, 0.0, 0.0], [0.0, 10.756, 0.0], [0.0, 0.0, 10.756]], "sites_fractional": [["La", 0.3204, 0.9873, 0.0495], ["O", 0.3627, 0.546, 0.8801], ["O", 0.8814, 0.3951, 0.0647], ["Be", 0.907, 0.5287, 0.8198], ["Be", 0.5127, 0.7512, 0.1673], ["Be", 0.5866, 0.9478, 0.5377], ["O", 0.0109, 0.933, 0.7242], ["O", 0.2706, 0.038, 0.4764], ["Be", 0.208, 0.2684, 0.9703], ["O", 0.4677, 0.6965, 0.289], ["Be", 0.9642, 0.8753, 0.0937], ["Be", 0.5801, 0.7351, 0.6678], ["O", 0.5039, 0.7076, 0.0304], ["Be", 0.0468, 0.0673, 0.6654], ["Be", 0.0713, 0.1069, 0.1662], ["O", 0.7301, 0.9253, 0.4937], ["Be", 0.2309, 0.8424, 0.7], ["Be", 0.326, 0.5068, 0.7409], ["O", 0.3235, 0.9536, 0.718], ["Be", 0.4744, 0.3402, 0.1539], ["Be", 0.5929, 0.5607, 0.047], ["Be", 0.814, 0.8209, 0.4552], ["O", 0.4057, 0.2011, 0.6439], ["Be", 0.7071, 0.2007, 0.596], ["O", 0.3329, 0.6643, 0.4694], ["O", 0.1006, 0.1208, 0.3015], ["Be", 0.9328, 0.7165, 0.263], ["O", 0.2751, 0.3537, 0.4867], ["O", 0.0375, 0.7886, 0.1943], ["O", 0.7328, 0.6744, 0.7115], ["O", 0.5533, 0.6721, 0.5306], ["O", 0.8594, 0.6026, 0.936], ["O", 0.7402, 0.3239, 0.2808], ["O", 0.6195, 0.5638, 0.8978], ["O", 0.279, 0.3618, 0.7426], ["Be", 0.0774, 0.2568, 0.3334], ["O", 0.8422, 0.5518, 0.515], ["Be", 0.818, 0.5235, 0.057], ["Be", 0.4381, 0.1794, 0.2705], ["Be", 0.2054, 0.7137, 0.95], ["Be", 0.3898, 0.3503, 0.3866], ["O", 0.9787, 0.6073, 0.7247], ["Be", 0.026, 0.8686, 0.5866], ["Be", 0.115, 0.6723, 0.7175], ["O", 0.6969, 0.8, 0.9067], ["O", 0.4904, 0.9483, 0.9114], ["O", 0.1422, 0.0046, 0.9042], ["O", 0.6764, 0.3348, 0.5295], ["O", 0.8136, 0.1651, 0.47], ["Be", 0.6671, 0.1748, 0.2122], ["O", 0.468, 0.2254, 0.4049], ["Be", 0.3549, 0.6076, 0.3263], ["La", 0.5956, 0.1511, 0.9311], ["O", 0.403, 0.0321, 0.2574], ["Be", 0.5517, 0.8104, 0.9279], ["Be", 0.3738, 0.2606, 0.7912], ["O", 0.1085, 0.6062, 0.9787], ["O", 0.8026, 0.7613, 0.326], ["Be", 0.1691, 0.7267, 0.1715], ["O", 0.9779, 0.0309, 0.0881], ["O", 0.4841, 0.7417, 0.7945], ["Be", 0.7321, 0.8365, 0.2193], ["O", 0.7201, 0.208, 0.7466], ["O", 0.2461, 0.7913, 0.0643], ["Be", 0.3743, 0.9922, 0.3946], ["O", 0.036, 0.286, 0.4657], ["O", 0.8789, 0.389, 0.8061], ["O", 0.609, 0.097, 0.5516], ["Be", 0.8042, 0.3127, 0.1503], ["Be", 0.9583, 0.5554, 0.4361], ["O", 0.4521, 0.4859, 0.3833], ["O", 0.8216, 0.8559, 0.1171], ["Be", 0.7692, 0.8848, 0.9924], ["Be", 0.0697, 0.8851, 0.854], ["O", 0.9792, 0.8219, 0.9497], ["Be", 0.4974, 0.1824, 0.5329], ["O", 0.3583, 0.3119, 0.239], ["Be", 0.2065, 0.6407, 0.5387], ["O", 0.9624, 0.5797, 0.2933], ["Be", 0.4579, 0.8931, 0.7655], ["La", 0.7875, 0.9187, 0.7251], ["Be", 0.725, 0.6637, 0.8651], ["Be", 0.4411, 0.5637, 0.5161], ["Be", 0.8552, 0.1013, 0.0177], ["O", 0.9464, 0.179, 0.6712], ["O", 0.4371, 0.4739, 0.633], ["O", 0.7728, 0.014, 0.932], ["O", 0.1757, 0.1298, 0.6884], ["Be", 0.95, 0.1659, 0.5208], ["O", 0.221, 0.613, 0.2484], ["O", 0.4875, 0.328, 0.8622], ["O", 0.2131, 0.5749, 0.6749], ["O", 0.5732, 0.8883, 0.6679], ["Be", 0.5478, 0.9667, 0.287], ["Be", 0.8628, 0.6511, 0.6241], ["O", 0.4867, 0.9053, 0.4303], ["Be", 0.4632, 0.752, 0.4319], ["Be", 0.1625, 0.473, 0.9704], ["La", 0.6715, 0.5465, 0.3536], ["O", 0.7096, 0.5684, 0.137], ["Be", 0.7479, 0.283, 0.4168], ["Be", 0.8649, 0.2294, 0.7824], ["O", 0.2683, 0.3916, 0.0371], ["Be", 0.1533, 0.3971, 0.4325], ["O", 0.1471, 0.7789, 0.5943], ["O", 0.1038, 0.5341, 0.4634], ["O", 0.9345, 0.187, 0.9195], ["O", 0.0927, 0.3619, 0.9101], ["O", 0.5342, 0.2077, 0.1496], ["O", 0.027, 0.023, 0.5161], ["O", 0.5934, 0.8662, 0.1934], ["O", 0.5006, 0.452, 0.077], ["O", 0.6562, 0.0656, 0.305], ["Be", 0.4101, 0.4312, 0.9611], ["Be", 0.2308, 0.0732, 0.8089], ["Be", 0.1055, 0.5387, 0.2962], ["O", 0.7639, 0.1837, 0.0991], ["Be", 0.4747, 0.635, 0.8936], ["Be", 0.2433, 0.3644, 0.1792], ["O", 0.9049, 0.7854, 0.5603], ["Be", 0.2955, 0.0833, 0.6164], ["La", 0.0806, 0.3733, 0.6772], ["La", 0.6367, 0.4362, 0.7177], ["O", 0.1501, 0.1745, 0.0686], ["O", 0.3107, 0.1695, 0.8922], ["O", 0.1313, 0.3817, 0.2754], ["Be", 0.9835, 0.6804, 0.9562], ["Be", 0.9498, 0.335, 0.9443], ["O", 0.1765, 0.7737, 0.8185], ["Be", 0.3493, 0.3464, 0.6107], ["Be", 0.1362, 0.0554, 0.4286], ["Be", 0.053, 0.0995, 0.9728], ["Be", 0.7163, 0.0595, 0.4353]]}, "structure_after_r2scan": {"lattice_angstrom": [[10.857, 0.226, -0.022], [0.226, 10.576, -0.013], [-0.022, -0.013, 10.773]], "sites_fractional": [["La", 0.3172, 0.9716, 0.0488], ["O", 0.3491, 0.5663, 0.8862], ["O", 0.8813, 0.3927, 0.0662], ["Be", 0.9007, 0.5305, 0.8177], ["Be", 0.5177, 0.7531, 0.1688], ["Be", 0.5873, 0.9479, 0.5376], ["O", 0.0086, 0.9362, 0.7248], ["O", 0.2701, 0.0407, 0.476], ["Be", 0.2069, 0.2606, 0.9751], ["O", 0.4648, 0.6999, 0.2871], ["Be", 0.9685, 0.8735, 0.0922], ["Be", 0.5809, 0.7342, 0.6666], ["O", 0.5065, 0.7171, 0.0297], ["Be", 0.0462, 0.069, 0.6675], ["Be", 0.0706, 0.1023, 0.1664], ["O", 0.7282, 0.9222, 0.4942], ["Be", 0.2308, 0.8378, 0.6995], ["Be", 0.3202, 0.5116, 0.7422], ["O", 0.321, 0.9496, 0.7196], ["Be", 0.4735, 0.3521, 0.1603], ["Be", 0.5905, 0.5625, 0.0494], ["Be", 0.8193, 0.8205, 0.4553], ["O", 0.4025, 0.1988, 0.6474], ["Be", 0.708, 0.2036, 0.5963], ["O", 0.331, 0.668, 0.4658], ["O", 0.0982, 0.1157, 0.3017], ["Be", 0.9369, 0.7204, 0.2528], ["O", 0.2741, 0.3571, 0.4909], ["O", 0.047, 0.7848, 0.1872], ["O", 0.733, 0.6631, 0.711], ["O", 0.5504, 0.6713, 0.5309], ["O", 0.8588, 0.6029, 0.9381], ["O", 0.7438, 0.3243, 0.2837], ["O", 0.618, 0.5624, 0.9019], ["O", 0.2777, 0.3662, 0.7492], ["Be", 0.0779, 0.256, 0.3322], ["O", 0.848, 0.5551, 0.5067], ["Be", 0.8178, 0.5256, 0.0593], ["Be", 0.4395, 0.1843, 0.2689], ["Be", 0.2272, 0.6846, 0.9353], ["Be", 0.3881, 0.352, 0.3909], ["O", 0.9777, 0.6056, 0.7256], ["Be", 0.0243, 0.8718, 0.5864], ["Be", 0.1107, 0.6726, 0.7133], ["O", 0.7004, 0.7999, 0.9038], ["O", 0.4919, 0.9522, 0.9098], ["O", 0.1422, 0.9996, 0.9024], ["O", 0.679, 0.3423, 0.5299], ["O", 0.8135, 0.1621, 0.473], ["Be", 0.6712, 0.1796, 0.2167], ["O", 0.4631, 0.2201, 0.408], ["Be", 0.3584, 0.6057, 0.3244], ["La", 0.5944, 0.1502, 0.942], ["O", 0.4058, 0.037, 0.253], ["Be", 0.5592, 0.8164, 0.9298], ["Be", 0.3697, 0.2602, 0.8], ["O", 0.1076, 0.6018, 0.9759], ["O", 0.8118, 0.7658, 0.3254], ["Be", 0.1739, 0.7117, 0.1558], ["O", 0.9786, 0.0277, 0.0879], ["O", 0.4863, 0.7414, 0.7918], ["Be", 0.7384, 0.8381, 0.2182], ["O", 0.7199, 0.208, 0.7474], ["O", 0.2528, 0.7738, 0.0532], ["Be", 0.3766, 0.0032, 0.3921], ["O", 0.0357, 0.2865, 0.4646], ["O", 0.8751, 0.3898, 0.8064], ["O", 0.6118, 0.1005, 0.5549], ["Be", 0.8062, 0.3122, 0.1523], ["Be", 0.9605, 0.5607, 0.4262], ["O", 0.4547, 0.4846, 0.3871], ["O", 0.8286, 0.8466, 0.1161], ["Be", 0.7894, 0.8741, 0.9843], ["Be", 0.0694, 0.8816, 0.8524], ["O", 0.9701, 0.8233, 0.9423], ["Be", 0.4939, 0.18, 0.5368], ["O", 0.3589, 0.3222, 0.242], ["Be", 0.2051, 0.6444, 0.534], ["O", 0.966, 0.5804, 0.2829], ["Be", 0.4581, 0.8936, 0.7645], ["La", 0.7866, 0.9221, 0.7243], ["Be", 0.723, 0.6601, 0.8647], ["Be", 0.4394, 0.5648, 0.518], ["Be", 0.8555, 0.0995, 0.0169], ["O", 0.9453, 0.184, 0.6698], ["O", 0.4323, 0.4763, 0.6377], ["O", 0.7749, 0.0117, 0.9334], ["O", 0.1732, 0.1317, 0.69], ["Be", 0.9501, 0.1668, 0.5204], ["O", 0.2283, 0.5954, 0.2391], ["O", 0.4787, 0.3311, 0.871], ["O", 0.2096, 0.5741, 0.6683], ["O", 0.5731, 0.8893, 0.6677], ["Be", 0.5512, 0.9689, 0.2879], ["Be", 0.8641, 0.6484, 0.622], ["O", 0.4881, 0.9106, 0.4301], ["Be", 0.4599, 0.7559, 0.4307], ["Be", 0.1498, 0.4636, 0.9737], ["La", 0.6728, 0.5498, 0.3581], ["O", 0.7059, 0.5676, 0.1386], ["Be", 0.7523, 0.2855, 0.4197], ["Be", 0.8627, 0.2315, 0.7819], ["O", 0.2636, 0.391, 0.0371], ["Be", 0.1522, 0.3974, 0.4326], ["O", 0.1459, 0.7822, 0.5915], ["O", 0.1043, 0.5411, 0.4563], ["O", 0.9319, 0.1832, 0.918], ["O", 0.0882, 0.3531, 0.9117], ["O", 0.539, 0.2187, 0.1568], ["O", 0.0288, 0.0226, 0.5169], ["O", 0.5994, 0.8646, 0.1966], ["O", 0.4895, 0.4649, 0.0804], ["O", 0.659, 0.066, 0.3055], ["Be", 0.398, 0.4392, 0.9673], ["Be", 0.2312, 0.0685, 0.8093], ["Be", 0.1077, 0.5382, 0.2947], ["O", 0.7648, 0.1836, 0.1012], ["Be", 0.4726, 0.6423, 0.8963], ["Be", 0.2457, 0.3865, 0.1844], ["O", 0.9061, 0.786, 0.5643], ["Be", 0.293, 0.0844, 0.6165], ["La", 0.079, 0.3716, 0.6782], ["La", 0.6302, 0.4331, 0.7242], ["O", 0.1477, 0.1671, 0.0694], ["O", 0.3073, 0.1655, 0.8945], ["O", 0.1312, 0.3794, 0.2769], ["Be", 0.9836, 0.6787, 0.9524], ["Be", 0.9469, 0.3319, 0.9444], ["O", 0.1749, 0.767, 0.8153], ["Be", 0.3464, 0.3485, 0.616], ["Be", 0.1358, 0.0524, 0.4293], ["Be", 0.0525, 0.0965, 0.9727], ["Be", 0.7163, 0.059, 0.4364]]}, "run_times": ["r²SCAN and HSE06 on the channel's crystal in our DFT code (4 atoms): 11 s on 16 vCPUs (Intel Xeon).", "melt, quench and vibrations of the glass with PET-MAD, 6 runs (133 atoms): 3,466 to 3,728 s each on 4 vCPUs (AMD EPYC).", "r²SCAN relaxation of the glass in our DFT code, 6 runs (133 atoms): 137 to 280 s each on 16 vCPUs (Intel Xeon).", "levels of the glass in our DFT code, once with HSE06 and twice with dielectric-dependent PBE0, 6 runs (133 atoms): 236 to 399 s each on 16 vCPUs (Intel Xeon).", "melt and quench of the insulator on the channel with PET-MAD, 10 runs (333 atoms): 1,133 to 2,288 s each on 16 vCPUs (AMD EPYC, Intel Xeon).", "r²SCAN relaxation of the stack in our DFT code, 10 runs (423 atoms): 355 to 761 s each on 16 vCPUs (Intel Xeon)."]}